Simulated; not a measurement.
{"formula": "RbKPt2O4", "space_group": "Amm2", "property": "electric field gradients and quadrupole couplings", "method": {"name": "r²SCAN", "program": "dft", "known_error": "In our tests on 74 crystals, none a known magnet or with a U, 83 quadrupole couplings lay typically 10% from the measured ones, but small ones can be far off, and in four salts with nearly degenerate d orbitals Fe's Mössbauer splittings were mostly 1.6 to 3 times too large."}, "notes": ["The gradients are for atoms at rest. Vzz is the tensor's principal value of largest size. A coupling is the size of eQVzz/h, for the isotope's tabulated quadrupole moment Q (Stone, IAEA, INDC(NDS)-0833, 2021). A site's number counts its element's sites in the structure's order.", "Spin–orbit coupling is left out, which can move the gradients at and beside Pt. In our tests it moved some heavy elements' by next to nothing, and Bi's in Bi₂Se₃ by over half.", "The gradients are those of the magnetic state, whose order, uneven filling of the orbitals or slight distortion can give a site a gradient or an asymmetry that the structure's symmetry forbids. Where it makes a site's atoms differ, the largest is given. An NQR line leaves out the hyperfine field of that order, which would split it.", "The remaining notes are on the crystal's structure and ground state.", "The magnetic orders were compared without spin–orbit coupling, which is strong on Pt, and can change which is lowest.", "r²SCAN can choose the wrong magnetic order, or give one to a crystal that really has none."], "caution": "Some of these results are doubtful; see the notes after them.", "values": {"sites": {"Rb": {"Vzz_1e21_V_per_m2": -2.51, "asymmetry": 0.31, "isotope": "87Rb", "quadrupole_coupling_size_MHz": 8.12, "highest_NQR_line_MHz": 4.12}, "K": {"Vzz_1e21_V_per_m2": -1.09, "asymmetry": 0.2, "Vzz_axis": "along c", "isotope": "39K", "quadrupole_coupling_size_MHz": 1.59, "highest_NQR_line_MHz": 0.8}, "Pt1": {"Vzz_1e21_V_per_m2": null}, "Pt2": {"Vzz_1e21_V_per_m2": null}, "O1": {"Vzz_1e21_V_per_m2": 4.32, "asymmetry": 0.33, "isotope": "17O", "quadrupole_coupling_size_MHz": 2.67, "highest_NQR_line_MHz": 0.786}, "O2": {"Vzz_1e21_V_per_m2": 4.24, "asymmetry": 0.52, "isotope": "17O", "quadrupole_coupling_size_MHz": 2.62, "highest_NQR_line_MHz": 0.751}}}, "structure": {"cell": {"a": 6.048, "b": 4.659, "c": 11.768}, "sites": [["Rb", "2a", 0, 0, 0], ["K", "2b", 0.5, 0, 0.3967], ["Pt", "2a", 0, 0, 0.7], ["Pt", "2b", 0.5, 0, 0.6946], ["O", "4c", 0.2481, 0, 0.59], ["O", "4c", 0.2582, 0, 0.8041]], "relaxed_in": "r²SCAN", "starting_structure": "a calculated one from the Open Quantum Materials Database"}, "ground_state": {"method": "r²SCAN", "program": "dft", "energy_above_hull_meV_per_atom": 33, "magnetic_order": "antiferromagnetic"}, "notes_on_the_results": {"notes": ["In 10²¹ V/m², Vzz comes out as +26.8 (asymmetry 0.78) at Pt1 and +42.6 (asymmetry 0.53) at Pt2. That isn't given as a value, since it's what is left of large parts that cancel, on which our codes have disagreed.", "The remaining notes are on the crystal's structure and ground state.", "A non-collinear magnetic order, of which none was calculated, is likely to be lower.", "Without a U, the gap in r²SCAN of a compound with moments on an open d shell can be several times too narrow."]}, "run_times": {"this_property": ["r²SCAN single point with electric field gradients (16 atoms, 144 k-points, spin-polarised): 48 s on 16 vCPUs (Intel Xeon)."]}}